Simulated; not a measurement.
{"formula": "Li4Th3Si4", "space_group": "Immm", "property": "band gap", "method": {"name": "HSE06, without phonons or spin–orbit coupling", "program": "dft", "known_error": "In our tests HSE06 closed several narrow gaps, of up to 0.3 eV, and an optical one of 0.75 eV. A zero can also be false where the real crystal has a lower symmetry."}, "structure": {"cell": {"a": 4.419, "b": 6.743, "c": 14.498}, "sites": [["Li", "8l", 0, 0.3136, 0.3303], ["Th", "2a", 0, 0, 0], ["Th", "4j", 0.5, 0, 0.3704], ["Si", "4h", 0, 0.1802, 0.5], ["Si", "4i", 0, 0, 0.2132]], "relaxed_in": "r²SCAN", "starting_structure": "a calculated one from the Alexandria database"}, "values": {"band_gap_eV": 0.0, "band_gap_with_spin_orbit_eV": null}, "ground_state": {"method": "r²SCAN", "program": "dft", "energy_above_hull_meV_per_atom": 0, "band_gap_eV": 0.0, "band_gap_with_spin_orbit_eV": 0.0, "magnetic_order": "none"}, "notes_on_the_results": {"notes": ["HSE06 with spin–orbit coupling wasn't run, since so plain a metal would have no gap with it either."]}, "run_times": {"this_property": ["HSE06 single point with band energies (11 atoms, 72 k-points, bands at 9 k-points): 28 s on 16 vCPUs (Intel Xeon)."]}}